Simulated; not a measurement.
{"formula": "KSr4(BO3)3", "space_group": "Ama2", "property": "second-order optical susceptibility", "method": {"name": "r²SCAN perturbation theory to third order, for the electrons at low frequency with the ions held", "program": "The DFT code, with our own scripts for the figures over directions", "known_error": "In our tests on 17 crystals with gaps over 1.5 eV in r²SCAN, a main entry was typically 15% from the one measured with infrared light and at worst 3 times it, in NaNO₂, and small entries were far rougher."}, "notes": ["The response has local fields but no excitons, and keeps r²SCAN's own gap, which is about 5.0 eV on its k-mesh, though a mesh can miss the band edges.", "d is half of χ⁽²⁾, in Voigt's notation with x, y and z along a, b and c. Symmetry, and Kleinman's at low frequency, gives the entries that aren't listed, and all change sign in the inverted crystal.", "A powder's d is Kurtz and Perry's root mean square over orientations, which ignores phase matching. The largest d is a size, without its sign.", "Miller's ratio is the powder's d over the cube of the mean linear susceptibility.", "The remaining notes are on the crystal's structure and ground state.", "The gap in r²SCAN is typically 20 to 30% too narrow, by our tests."], "structure": {"cell": {"a": 11.033, "b": 11.971, "c": 6.89}, "sites": [["K", "4b", 0.25, 0.0832, 0.0024], ["Sr", "4a", 0, 0, 0.4566], ["Sr", "4b", 0.25, 0.3544, 0.2362], ["Sr", "8c", 0.0298, 0.2851, 0.6031], ["B", "4a", 0, 0, 0.8867], ["B", "4b", 0.25, 0.1246, 0.43], ["B", "4b", 0.25, 0.3296, 0.8153], ["O", "4a", 0, 0, 0.0858], ["O", "4b", 0.25, 0.0454, 0.5723], ["O", "4b", 0.25, 0.3541, 0.6206], ["O", "8c", 0.0257, 0.4022, 0.2865], ["O", "8c", 0.1419, 0.1659, 0.3501], ["O", "8c", 0.1419, 0.3132, 0.916]], "relaxed_in": "r²SCAN", "starting_structure": "a measured one from the Crystallography Open Database"}, "values": {"powder_d_pm_per_V": 0.49, "largest_d_with_pump_and_harmonic_polarised_alike_pm_per_V": 0.84, "light_polarised_for_that_d": "at θ = 56° from z and φ = 90° from x", "d_pm_per_V": {"d32": -0.76, "d31": 0.25, "d33": 0.21}, "refractive_indices_for_light_polarised": {"along a": 1.706, "along b": 1.696, "along c": 1.732}, "miller_ratio_pm_per_V": 0.068}, "ground_state": {"method": "r²SCAN", "program": "dft", "energy_above_hull_meV_per_atom": 0, "magnetic_order": "none"}, "run_times": {"this_property": ["r²SCAN DFPT Raman tensors and χ⁽²⁾ with their ground state (34 atoms, 18 k-points, further k-points of its own for the field's response): 2.2 min on 16 vCPUs (Intel Xeon)."]}}